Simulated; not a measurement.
{"formula": "Ce2CoSi3", "space_group": "P6/mmm", "property": "surface energy and work function", "of": {"face": "(2 0 -2 1)", "termination": "CoSi3, with 4 Ce at 0.45 Å beneath it as cut"}, "method": {"name": "r²SCAN on a slab", "program": "dft", "known_error": "In our r²SCAN tests on four faces of Fe and Ni, work functions were 0.25 to 1.0 eV too low, and Fe's mean surface energy matched measurement; other magnets' are untested."}, "notes": ["The slab was started in the crystal's magnetic order, and no other was tried at the face.", "Its f electrons can settle in other orbitals than the crystal's, which isn't checked directly. In our tests that moved a metal's surface energy by about 0.1 J/m², and made an oxide's far too high.", "The surface stress is rough: in our test on one face of a metal, it went from 0.8 to 1.9 N/m with the mesh and the thickness.", "The moments are sizes, for each element's outermost atoms, however deep those lie. Each is within a sphere whose radius is about 0.4 of its atom's shortest bond, so a change in that bond at the face changes the value by that alone.", "The cut breaks 20.5 Ce–Si (3.11 to 3.17 Å), 6.8 Ce–Co (3.13 Å), 2.3 Co–Si (2.26 Å) and 2.3 Si–Si (2.38 Å) bonds per nm², for the two new faces together.", "The slab is bare and stoichiometric. A learned potential (PET-OMat) chose its cut and starting positions, from which r²SCAN relaxed it. A reconstruction may have been missed, and no other thickness was tried.", "The remaining notes are on the crystal's structure and ground state.", "r²SCAN leaves the 4f electron of trivalent Ce at the Fermi level, which can make an insulator a metal. A partly filled 4f shell has several states in r²SCAN, and a calculation can end in one that is up to 0.1 eV per atom above the lowest.", "r²SCAN can give a metal moments that are too large, or that the real one lacks, and can choose the wrong order."], "caution": "Some of these results are doubtful; see the notes after them.", "values": {"surface_energy_J_per_m2": 1.15, "work_function_eV": 3.45, "tensile_surface_stress_averaged_over_directions_N_per_m": 0.8, "outer_atoms_move_out_from_slab_middle_A": {"Si": -0.09, "Co": -1.07}, "moment_within_spheres_of_topmost_atoms_μB": {"Co": 0.3, "Ce": 0.91}, "their_moment_within_spheres_in_the_crystal_μB": {"Co": 0.63, "Ce": 0.79}}, "structure": {"cell": {"a": 8.032, "c": 4.201}, "sites": [["Ce", "1a", 0, 0, 0], ["Ce", "3f", 0.5, 0, 0], ["Co", "2d", "1/3", "2/3", 0.5], ["Si", "6m", 0.1709, 0.3418, 0.5]], "relaxed_in": "r²SCAN", "starting_structure": "a measured one from the Crystallography Open Database", "slab": {"atoms": 48, "thickness_A": 10.7, "surface_cell": {"a": 8.03, "b": 11.62, "gamma": 69.8}}}, "ground_state": {"method": "r²SCAN", "program": "dft", "energy_above_hull_meV_per_atom": 0, "magnetic_order": "ferrimagnetic", "kind_of_order_is_decided_in_this_method": false}, "notes_on_the_results": {"notes": ["Those differ slightly, which adds to the error of any difference between the runs, and can by itself fail a check.", "Relaxing forms new Ce–Co bonds of 2.13 Å in place of severed ones.", "It moves Co atoms by up to 1.2 Å, so the values are of a face that has rearranged, and may no longer end as it was cut.", "The remaining notes are on the crystal's structure and ground state.", "Learned potentials relaxed some other structures of this formula and put them higher, and DFT didn't calculate them, so one may still be lower.", "The magnetic order is undecided, since the lowest states are too close to rank with confidence."]}, "run_times": {"this_property": ["The learned potential PET-OMat, first guess at the structure, which DFT may not use (12 atoms): 10 s on 4 vCPUs (AMD EPYC).", "The learned potential PET-OMat, screening and relaxations of candidate slabs, 3 runs (at most 96 atoms): from 42 s (1 face) to 4.5 min (11 faces) on 16 vCPUs (AMD EPYC), summing to 6.0 min.", "r²SCAN relaxation in a fixed cell (48 atoms, 25 k-points, spin-polarised, cell with vacuum, 6 steps): 6.3 min on 16 vCPUs (Intel Xeon).", "r²SCAN single point, 2 runs (spin-polarised): 2.1 min (48 atoms, 49 k-points, cell with vacuum) and 2.5 min (12 atoms, 1,225 k-points) on 16 vCPUs.", "r²SCAN relaxation in a fixed cell, 2 runs (25 k-points, spin-polarised, cell with vacuum): 25 min (36 atoms, 6 steps) and 68 min (48 atoms, 8 steps) on 16 vCPUs.", "r²SCAN relaxation in a fixed cell (36 atoms, 25 k-points, spin-polarised, cell with vacuum, 6 steps): 2.0 h on 32 vCPUs (Intel Xeon).", "r²SCAN single point, with its SCF unconverged, 2 runs (49 k-points, spin-polarised, cell with vacuum): 51 min (48 atoms) and 78 min (36 atoms) on 16 vCPUs (Intel Xeon).", "r²SCAN single point, 2 runs (49 k-points, spin-polarised, cell with vacuum): 69 min (36 atoms) and 73 min (48 atoms) on 32 vCPUs (Intel Xeon).", "r²SCAN single point, 3 runs (spin-polarised): from 1.8 min (12 atoms, 784 k-points) to 27 min (36 atoms, 49 k-points, cell with vacuum) on 16 vCPUs, summing to 41 min.", "r²SCAN relaxation in a fixed cell, with its SCF unconverged, 2 runs (36 atoms, 25 k-points, spin-polarised, cell with vacuum): 21 to 27 min each on 16 vCPUs (Intel Xeon).", "Together these used 228 vCPU-hours.", "These runs were for 4 cuts of its faces together."]}}